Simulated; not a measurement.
{"formula": "C24H16Cd2N18", "space_group": "P-1", "property": "refractive index and optical absorption", "method": {"name": "r²SCAN+rVV10 by independent particles, moved to HSE06's gap, without excitons, local fields, phonons or spin–orbit coupling", "program": "dft", "known_error": "In our tests on 54 crystals with direct gaps over 1.2 eV, it missed the refractive index measured below the gap by 3% on average, while Abbe numbers were about a quarter too high, and absorption near the edge was often only half the measured."}, "notes": ["Local fields would lower the index and the absorption most for light polarised perpendicular to its layers. In our tests on four layered semiconductors, that index less the one within the layers was 0.2 to 0.6 too high, so a large birefringence may be half the real one, and a small one many times too small or of the wrong sign.", "The onsets share the error of HSE06's gap. In our tests on 150 semiconductors to which it gave 1 to 4 eV, HSE06 missed the measured gap by 0.3 eV on average, and was up to about 1 eV too narrow in ionic ones.", "The remaining notes are on the crystal's structure and ground state.", "r²SCAN makes azides too stable beside N₂. So an azide can seem stable though the real one would release energy by giving off N₂.", "The gap in r²SCAN+rVV10 is typically 20 to 30% too narrow, by our tests."], "structure": {"cell": {"a": 7.874, "b": 8.635, "c": 9.943, "alpha": 76.7, "beta": 73.88, "gamma": 82.66}, "sites": [["Cd", "2i", 0.2061, 0.3725, 0.469], ["C", "2i", 0.0326, 0.1047, 0.3708], ["C", "2i", 0.0871, 0.1962, 0.1014], ["C", "2i", 0.0951, 0.2191, 0.2337], ["C", "2i", 0.1069, -0.0018, 0.5879], ["C", "2i", 0.1613, 0.3052, 0.9789], ["C", "2i", 0.2493, 0.4444, 0.1268], ["C", "2i", 0.2441, 0.4317, 0.9915], ["C", "2i", 0.2418, 0.007, 0.6643], ["C", "2i", 0.2983, 0.8764, 0.7567], ["C", "2i", 0.4475, 0.1605, 0.6871], ["C", "2i", 0.4317, 0.8921, 0.818], ["C", "2i", 0.4915, 0.9633, 0.2172], ["N", "2i", 0.0811, 0.6422, 0.3884], ["N", "2i", 0.1066, 0.7282, 0.2734], ["N", "2i", 0.1306, 0.0985, 0.4617], ["N", "2i", 0.1328, 0.8131, 0.1619], ["N", "2i", 0.1765, 0.3415, 0.2446], ["N", "2i", 0.2357, 0.5277, 0.6402], ["N", "2i", 0.3168, 0.1474, 0.6299], ["N", "2i", 0.3786, 0.5441, 0.646], ["N", "2i", 0.4821, 0.4414, 0.3379], ["H", "2i", 0.0281, 0.0935, 0.0936], ["H", "2i", 0.1537, 0.291, 0.8754], ["H", "2i", 0.2388, 0.7643, 0.779], ["H", "2i", 0.3165, 0.5384, 0.1419], ["H", "2i", 0.307, 0.5176, 0.8991], ["H", "2i", 0.3858, 0.945, 0.1732], ["H", "2i", 0.4756, 0.7919, 0.8913], ["H", "2i", 0.5062, 0.2746, 0.6557]], "relaxed_in": "r²SCAN+rVV10", "starting_structure": "a measured one from the Crystallography Open Database"}, "values": {"refractive_index_at_long_wavelengths": 1.94, "electronic_permittivity": 3.79, "refractive_index_at_589_nm": 2.04, "refractive_index_at_589_nm_by_polarisation": {"at 45° from b": 1.68, "at 33° from a": 2.19, "at 32° from c": 2.24}, "birefringence_at_long_wavelengths": 0.481, "birefringence_at_589_nm": 0.561, "abbe_number": null, "onset_of_direct_absorption_at_1_per_μm_eV": 2.84, "onset_above_band_gap_eV": 0.14, "onset_of_direct_absorption_at_10_per_μm_eV": 3.09, "direct_absorption_at_589_nm_per_μm": 0, "efficiency_of_an_ideal_solar_cell_0.5_μm_thick_by_direct_absorption_percent": 6.6}, "ground_state": {"method": "r²SCAN+rVV10", "program": "dft", "energy_above_hull_meV_per_atom": 294, "magnetic_order": "none"}, "notes_on_the_results": {"notes": ["Every transition is moved up by 0.81 eV, which makes the least direct gap 2.73 eV, as in HSE06. The band gap in HSE06 is 2.70 eV, and without phonons nothing is absorbed between the two.", "The transition across r²SCAN+rVV10's least direct gap, at Γ, is forbidden or nearly so: its Kane energy 2|p|²/m is under 0.01 eV. The first transition at that point whose mean Kane energy is 1 eV or more lies 1.12 eV higher.", "The polarisations' onsets lie close together: their spread, from where one reaches 1 per μm to where all do, is 0.07 eV.", "Up to 10 eV, the mean ε₂, smoothed by 0.1 eV, has 5 peaks, of which the lowest in energy and the most prominent are 4.9 at 3.7 eV, 2.9 at 4.6 eV, 2.6 at 5.2 eV and 7.0 at 6.7 eV.", "The mean index rises by 0.1071 from 656 to 486 nm, for an Abbe number of 9.7, which doesn't count, since the crystal absorbs at or near those wavelengths.", "The mean indices, the absorption, its onsets and the efficiency are from n and k averaged over the three principal polarisations, whose permittivities are the eigenvalues of the complex tensor. The electronic permittivity is the mean of those eigenvalues in the static limit, and so needn't be the mean index squared.", "Sunlight (AM1.5G) offers 4.0 mA/cm² above the band gap of 2.70 eV, of which a film 500 nm thick on a mirror, with no reflection at its front, absorbs 3.0. With only the radiative loss of a perfect absorber with that gap, a film's efficiency would be 6.6%.", "The remaining notes are on the crystal's structure and ground state.", "Its volume ends 6% smaller than in the measured structure from which it began. The calculation leaves out thermal and zero-point expansion."]}, "run_times": {"this_property": ["HSE06 single point with band energies (60 atoms, 18 k-points, bands at 8 k-points): 39 s on 32 vCPUs (AMD EPYC).", "r²SCAN+rVV10 single point with independent-particle optics (60 atoms, 36 k-points, 271 bands, k·p interpolation between the k-points): 55 s on 16 vCPUs (AMD EPYC).", "r²SCAN+rVV10 single point with independent-particle optics (60 atoms, 36 k-points, 1 k-point for the optics, 79 empty bands): 45 s on 16 vCPUs (AMD EPYC).", "Together these used 47 vCPU-minutes."]}}